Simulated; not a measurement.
{"formula": "LiBaAs", "space_group": "P-6m2", "property": "Bader charges", "method": {"name": "r²SCAN+rVV10, with Bader's analysis of the density", "program": "our DFT code", "known_error": "In our tests on over 100 crystals, our DFT code's and VASP's mean charges of an element differed by 0.01 e in the median, and by about 0.3 e at most, in perchlorates, where our DFT code's match a calculation with all the electrons."}, "notes": ["A Bader charge is not an oxidation state: in a salt it's usually smaller, and in an alloy it also counts how the atoms share the space.", "Our own script averages the atoms' charges, and gives any maximum of the density on a bond between two like atoms of a non-metal or metalloid to those atoms.", "The remaining notes are on the crystal's structure and ground state.", "A real form can lie above another if it is made at high pressure or temperature. DFT can also misrank two forms, as r²SCAN puts rutile above anatase, and hcp Co above bcc."], "caution": "The crystal's structure or ground state is in some doubt; see the notes after the results.", "values": {"mean_charges_e": {"Li": 0.85, "Ba": 1.26, "As": -2.1}, "mean_basin_volumes_Å3": {"Li": 4.0, "Ba": 30.3, "As": 46.0}}, "structure": {"cell": {"a": 4.506, "c": 4.571}, "sites": [["Li", "1a", 0, 0, 0], ["Ba", "1d", "1/3", "2/3", 0.5], ["As", "1e", "2/3", "1/3", 0]], "relaxed_in": "r²SCAN+rVV10", "starting_structure": "a calculated one from the Materials Project"}, "ground_state": {"method": "r²SCAN+rVV10", "program": "our DFT code", "energy_above_hull_meV_per_atom": 44, "magnetic_order": "none"}, "notes_on_the_results": {"notes": ["The remaining notes are on the crystal's structure and ground state.", "The crystal lies 44 meV per atom above another structure of this formula, one built by analogy with a form of LiBaP, in space group P6_3/mmc.", "At its size, the gap in r²SCAN+rVV10 is typically 20 to 40% too narrow, by our tests, and can be under half the real one."]}, "run_times": {"this_property": ["Our DFT code, r²SCAN+rVV10 single point with Bader charges (3 atoms, 8×8×8 k-mesh): 7 s on 4 vCPUs (AMD EPYC)."]}}